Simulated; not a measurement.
{"formula": "ZrRuIrGa", "space_group": "F-43m", "property": "orbital make-up of the electronic states", "method": {"name": "r²SCAN, with Löwdin's projections of the states", "program": "our DFT code", "known_error": "In our tests on 61 crystals, our DFT code and VASP agreed within 0.05 eV on a centre and 1 point on a share nine times in ten, but another choice of orbitals often changes a share by 10 to 60% of itself, and typically moves a centre by 0.1 eV, or by 0.3 for an early metal's d and 0.7 for a metal's p."}, "notes": ["Our DFT code projects the states on free atoms' orbitals, made orthogonal by Löwdin's method, and our own script averages over energy, so counts and shares are approximate.", "A shell's centre is the mean energy of the middle 80% of its filled states, over all its element's atoms, and its marks are the means around their 10% and 90% points. Its count includes its share of the bonds, so a formally empty shell has one too.", "Energies are from the Fermi level, and states are counted down to −12 eV, or −17 for Zr 4d, Ga 4s and Ga 4p. A shell may have gaps between its marks, so its centre is a mean and needn't be a level. Weight in a distant band can pull a mark far out, and the centre too.", "Densities of states are of both spins, and are converged to about 5%, except beside narrow peaks and in dips. Those at the Fermi level are averaged over about 0.1 eV, so beside a steep edge they take in its tail.", "The rest of the states lies in shells that aren't named, such as most elements' outer s, or in no orbital, as between the atoms. Most metals' empty p shells aren't projected on, so their neighbours' counts and shares take in part of that weight.", "These states are calculated without spin–orbit coupling, which would split Ir 5d."], "caution": "The crystal's structure or ground state is in some doubt; see the notes after the results.", "values": {"filled_shells": {"Zr 4d": {"electrons_per_atom": 2.9, "centre_eV": -3.71, "lower_mark_eV": -6.5, "upper_mark_eV": -1.6}, "Ru 4d": {"electrons_per_atom": 7.4, "centre_eV": -2.77, "lower_mark_eV": -5.1, "upper_mark_eV": -1.5}, "Ir 5d": {"electrons_per_atom": 8.0, "centre_eV": -3.7, "lower_mark_eV": -5.4, "upper_mark_eV": -1.9}, "Ga 4s": {"electrons_per_atom": 1.1, "centre_eV": -7.88, "lower_mark_eV": -9.3, "upper_mark_eV": -2.3}, "Ga 4p": {"electrons_per_atom": 2.3, "centre_eV": -4.28, "lower_mark_eV": -6.2, "upper_mark_eV": -1.6}}, "states_at_the_fermi_level_per_eV_per_atom": 0.034, "mean_states_per_eV_per_atom_in_ranges_from_the_fermi_level": {"−1.5 to 0 eV": 0.3, "−0.3 to 0 eV": 0.014, "0 to 0.3 eV": 0.19, "0 to 1.5 eV": 0.66}, "shares_at_the_fermi_level_percent": {"Ru 4d": 51, "Ir 5d": 36, "Zr 4d": 8, "Ga 4p": 4, "the rest": 2}, "states_at_the_fermi_level_per_eV_per_atom_of_its_element": {"Zr 4d": 0.01, "Ru 4d": 0.071, "Ir 5d": 0.049, "Ga 4s": 0.0, "Ga 4p": 0.005}}, "structure": {"cell": {"a": 6.285}, "sites": [["Zr", "4a", 0, 0, 0], ["Ru", "4c", 0.25, 0.25, 0.25], ["Ir", "4d", 0.75, 0.75, 0.75], ["Ga", "4b", 0.5, 0.5, 0.5]], "relaxed_in": "r²SCAN", "starting_structure": "a calculated one from the Open Quantum Materials Database"}, "ground_state": {"method": "r²SCAN", "program": "our DFT code", "energy_above_hull_meV_per_atom": 0, "magnetic_order": "none"}, "notes_on_the_results": {"notes": ["Within 1.5 eV of the Fermi level the density of states, per eV and atom and averaged over about 0.1 eV, is highest (1.27) at the lower end of that range. Within 1.5 eV of the Fermi level it is lowest (0.014) at −0.15 eV.", "The remaining notes are on the crystal's structure and ground state.", "The ground state's bands, in r²SCAN, touch or overlap only slightly, and that functional can close a real gap."]}, "run_times": {"this_property": ["Our DFT code, r²SCAN single point with density of states (4 atoms, 10×10×10 k-mesh, 18×18×18 k-mesh for the density of states): 21 s on 4 vCPUs (AMD EPYC)."]}}